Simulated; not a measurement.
{"formula": "RhAl5", "space_group": "Pmma", "property": "orbital make-up of the electronic states", "method": {"name": "r²SCAN, with Löwdin's projections of the states", "program": "our DFT code", "known_error": "In our tests on 61 crystals, our DFT code and VASP agreed within 0.05 eV on a centre and 1 point on a share nine times in ten, but another choice of orbitals often changes a share by 10 to 60% of itself, and typically moves a centre by 0.1 eV, or by 0.3 for an early metal's d and 0.7 for a metal's p."}, "notes": ["Our DFT code projects the states on free atoms' orbitals, made orthogonal by Löwdin's method, and our own script averages over energy, so counts and shares are approximate.", "A shell's centre is the mean energy of the middle 80% of its filled states, over all its element's atoms, and its marks are the means around their 10% and 90% points. Its count includes its share of the bonds, so a formally empty shell has one too.", "Energies are from the Fermi level, and states are counted down to −12 eV, or −17 for Al 3p. A shell may have gaps between its marks, so its centre is a mean and needn't be a level. Weight in a distant band can pull a mark far out, and the centre too.", "Densities of states are of both spins, and are converged to about 5%, except beside narrow peaks and in dips. Those at the Fermi level are averaged over about 0.1 eV, so beside a steep edge they take in its tail.", "The rest of the states lies in shells that aren't named, such as most elements' outer s, or in no orbital, as between the atoms. Most metals' empty p shells aren't projected on, so their neighbours' counts and shares take in part of that weight."], "caution": "The crystal's structure or ground state is in some doubt; see the notes after the results.", "structure": {"cell": {"a": 7.922, "b": 3.874, "c": 6.419}, "sites": [["Rh", "2e", 0.25, 0, 0.2187], ["Al", "2a", 0, 0, 0], ["Al", "2e", 0.25, 0, 0.6028], ["Al", "2f", 0.25, 0.5, 0.9306], ["Al", "4j", 0.0537, 0.5, 0.3085]], "relaxed_in": "r²SCAN", "starting_structure": "a calculated one from the Alexandria database"}, "values": {"filled_shells": {"Rh 4d": {"electrons_per_atom": 8.6, "centre_eV": -3.69, "lower_mark_eV": -5.4, "upper_mark_eV": -1.8}, "Al 3p": {"electrons_per_atom": 2.0, "centre_eV": -4.09, "lower_mark_eV": -8.3, "upper_mark_eV": -0.9}}, "states_at_the_fermi_level_per_eV_per_atom": 0.23, "mean_states_per_eV_per_atom_in_ranges_from_the_fermi_level": {"−1.5 to 0 eV": 0.34, "−0.3 to 0 eV": 0.23, "0 to 0.3 eV": 0.28, "0 to 1.5 eV": 0.35}, "shares_at_the_fermi_level_percent": {"Al 3p": 63, "Rh 4d": 12, "the rest": 25}, "states_at_the_fermi_level_per_eV_per_atom_of_its_element": {"Rh 4d": 0.16, "Al 3p": 0.17}}, "ground_state": {"method": "r²SCAN", "program": "our DFT code", "energy_above_hull_meV_per_atom": 79, "magnetic_order": "none"}, "notes_on_the_results": {"notes": ["Within 1.5 eV of the Fermi level the density of states, per eV and atom and averaged over about 0.1 eV, is highest (0.46) at the lower end of that range. Within 1.5 eV of the Fermi level it is lowest (0.23) at the Fermi level.", "The remaining notes are on the crystal's structure and ground state.", "Another structure of this formula, one from Alexandria in space group I4/mcm, lies 66 meV per atom below the crystal."]}, "run_times": {"this_property": ["Our DFT code, r²SCAN single point with density of states (12 atoms, 270 k-points, 1,530-point k-mesh for the density of states): 11 s on 16 vCPUs (AMD EPYC)."]}}